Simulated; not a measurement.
{"formula": "PaVCo2H6", "space_group": "R-3m", "property": "Bader charges", "method": {"name": "r²SCAN, with Bader's analysis of the density", "program": "our DFT code", "known_error": "In our tests on over 100 crystals, our DFT code's and VASP's mean charges of an element differed by 0.01 e in the median, and by about 0.3 e at most, in perchlorates, where our DFT code's match a calculation with all the electrons."}, "notes": ["A Bader charge is not an oxidation state: in a salt it's usually smaller, and in an alloy it also counts how the atoms share the space.", "Our own script averages the atoms' charges, and gives any maximum of the density on a bond between two like atoms of a non-metal or metalloid to those atoms.", "Electrons between the atoms, as in an electride, count as an atom's unless the density has a maximum there.", "The values leave out spin–orbit coupling.", "The remaining notes are on the crystal's structure and ground state.", "Few compounds of Pa have been made, so a missing competing phase is likelier than usual.", "DFT can miss strong correlation in the 5f bands of protactinium, so the real states at the Fermi level may be quite different.", "r²SCAN can give a metal moments that are too large, or that the real one lacks, and can choose the wrong order."], "values": {"mean_charges_e": {"Pa": 2.05, "V": 1.21, "Co": -0.16, "H": -0.49}, "mean_basin_volumes_Å3": {"Pa": 18.0, "V": 9.2, "Co": 12.1, "H": 4.5}}, "structure": {"cell": {"a": 4.318, "c": 14.578}, "sites": [["Pa", "3a", 0, 0, 0], ["V", "3b", 0, 0, 0.5], ["Co", "6c", 0, 0, 0.2038], ["H", "18h", 0.1553, 0.8447, 0.4001]], "relaxed_in": "r²SCAN", "starting_structure": "a calculated one from the Alexandria database"}, "ground_state": {"method": "r²SCAN", "program": "our DFT code", "energy_above_hull_meV_per_atom": 0, "magnetic_order": "ferromagnetic"}, "run_times": {"this_property": ["Our DFT code, r²SCAN single point with Bader charges (10 atoms, 1,600 k-points, spin-polarised): 26 s on 16 vCPUs (Intel Xeon)."]}}